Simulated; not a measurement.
{"formula": "Ge4Se3S", "space_group": "P-1", "property": "vacancy", "of": {"defect": "Ge vacancy", "site": ["Ge", "2i", 0.244, 0.8698, 0.3799], "charge": 0}, "method": {"name": "r²SCAN+rVV10 supercell, relaxed in a fixed cell", "program": "dft", "known_error": "In 25 pure metals the vacancy's energy was 0.3 eV from the measured one on average and up to 1.1 eV off, and five vacancies other than O's in compounds with a gap were 0.2 to 1.1 eV too low; no alloy or metallic compound was checked, and of magnetic compounds only two oxides, whose O vacancies were 0.3 and 0.9 eV too high."}, "notes": ["It is in a supercell of 64 atoms that repeats every 11.8 Å.", "Only the neutral defect was calculated, though in a crystal with a gap a charged one may cost less.", "An element's sites are numbered in the order in which the structure lists them.", "The remaining notes are on the crystal's structure and ground state.", "The gap in r²SCAN+rVV10 is typically 20 to 30% too narrow, by our tests."], "caution": "Some of these results are doubtful; see the notes after them.", "values": {"formation_energy_with_its_atom_put_in_its_element_eV": 1.21, "element_as": "Ge (space group Fd-3m)", "change_of_net_moment_muB": 0.0}, "structure": {"cell": {"a": 5.877, "b": 5.877, "c": 11.481, "alpha": 101.78, "beta": 102.24, "gamma": 100.62}, "sites": [["Ge", "2i", 0.1279, 0.2457, 0.1247], ["Ge", "2i", 0.2415, 0.6162, 0.6207], ["Ge", "2i", 0.244, 0.8698, 0.3799], ["Ge", "2i", 0.3624, 0.255, 0.8678], ["Se", "2i", 0.2074, 0.6968, 0.1511], ["Se", "2i", 0.2975, 0.8065, 0.8499], ["Se", "2i", 0.3034, 0.2988, 0.3547], ["S", "2i", 0.1889, 0.2113, 0.6501]], "relaxed_in": "r²SCAN+rVV10", "starting_structure": "an ordered model of a disordered alloy, made by putting other elements into a structure from the Materials Project or the Crystallography Open Database and relaxing it with the learned potential PET-OMat"}, "ground_state": {"method": "r²SCAN+rVV10", "program": "dft", "energy_above_hull_meV_per_atom": 31, "magnetic_order": "none"}, "notes_on_the_results": {"notes": ["Of the sites that DFT relaxed, the cheapest is Ge3. With no atom moved, it would take 1.67 eV in a run without spin, and perhaps far less with spin. In the unrelaxed cell, electrons or holes crowd the bands, for which our own rough estimate has taken 0.19 eV off. Without such corrections, relaxing gains 0.65 eV.", "Relaxing moves the nearest atoms: 1 S by 0.14 Å outwards; 2 Se by 0.03 to 0.16 Å outwards. The distances that shorten by 0.4 Å or more, to under 3.6 Å, are 1 Ge–Se from 3.38 to 2.34 Å, 1 Ge–Se from 4.48 to 2.46 Å, 1 Ge–Se from 3.38 to 2.68 Å, 1 Ge–Ge from 3.75 to 3.09 Å and 1 Ge–Ge from 4.06 to 3.49 Å. One further Ge atom moves by 2.3 Å.", "The crystal's gap in r²SCAN+rVV10 is 1.11 eV, and the vacancy leaves no level deep in it, and no free electrons or holes.", "A learned potential (PET-OMat) gave DFT its first guesses. It also pushed the atoms around this vacancy to look for other minima, and found four low ones. One of those led DFT to the form that counts. Such a search can miss a still lower one. Nine further starting structures for DFT, on three of the sites, had a new bond between two of the vacancy's anions. Those gave no clearly lower form. Also relaxed: Ge4 from a pushed guess, at the same energy (its largest move is Ge's 1.85 Å and its shortest new contact is Ge–Se at 2.46 Å); Ge3 from another pushed guess, 0.11 eV higher (its largest move is Ge's 1.90 Å and its shortest new contact is Ge–S at 2.33 Å); Ge2 from its first guess, 0.12 eV higher (its largest move is Se's 0.18 Å); Ge1 from a pushed guess, 0.14 eV higher; Ge3 from its first guess, 0.15 eV higher; Ge4 from its first guess, 0.18 eV higher; Ge1 from its first guess, 0.16 eV higher; Ge2 from a pushed guess, 0.98 eV higher; Ge3 from another pushed guess, 0.98 eV higher.", "The crystal lies above a mixture that has elemental Ge, so Ge's chemical potential in it may be above the element's, which would raise the energy by as much."]}, "run_times": {"this_property": ["The learned potential PET-OMat, relaxations of a supercell with a vacancy (63 atoms, 4 defect positions): 1.7 min on 16 vCPUs (AMD EPYC).", "r²SCAN+rVV10 relaxation in a fixed cell, 6 runs (63 atoms, 4 k-points): from 2.2 min (9 steps) to 6.7 min (7 steps) on 4 vCPUs, summing to 23 min.", "r²SCAN+rVV10 relaxation in a fixed cell, 16 runs (4 k-points): from 38 s (64 atoms, 7 steps) to 87 s (63 atoms, 11 steps) on 16 vCPUs, summing to 16 min.", "r²SCAN+rVV10 single point, 8 runs (63 atoms): from 4 s to 4 s (both of those: 4 k-points, spin-polarised) on one H100 GPU, summing to 34 s.", "r²SCAN+rVV10 single point, 15 runs: from 11 s (16 atoms, 16 k-points) to 5.2 min (63 atoms, 4 k-points, spin-polarised) on 4 vCPUs, summing to 35 min.", "r²SCAN+rVV10 single point, 32 runs: from 8 s (16 atoms, 48 k-points) to 62 s (63 atoms, 4 k-points, spin-polarised) on 16 vCPUs, summing to 24 min.", "Together these used 15 vCPU-hours and 34 s of an H100.", "Its runs, timed or not, include those on the perfect crystal, but not any shared ones behind its element's energy."]}}